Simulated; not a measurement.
{"material": "amorphous Sb₄₀In₁₂Te₂₇Se₂₁", "family": "selector and phase-change alloys", "design": {"base": "Sb", "second": "Te", "second_percent": 27, "third": "In", "third_percent": 12, "fourth": "Se", "fourth_percent": 21}, "nominal_atomic_percent": {"In": 12.0, "Sb": 40.0, "Se": 21.0, "Te": 27.0}, "method": "One cell of this glass, which learned potentials quenched from the melt and DFT then relaxed. One cell's values scatter about the glass's. The melts were cooled under a load, which was chosen to bring six trial glasses near their measured densities. So fast a quench leaves more disorder than a real glass has, and the composition may really crystallise or unmix. VASP then calculated the cells in r²SCAN+rVV10 at one k-point, without spin. A cell counts as relaxed if no force is over 0.15 eV/Å. A learned potential proposes how the ions follow a strain or a field, and directions in which it slides are pinned. That can leave one cell's modulus a fifth too high. The moduli are Voigt's averages, an upper bound. Neighbours are counted within 0.4 Å of the sum of their covalent radii but not across four-membered rings, and their means are over the atoms. The mean bond length averages each kind of bond's median. The formation energy is from the elements' crystals and molecules, whose runs had their own cutoff and k-meshes, with no correction. The electrons' responses are plain r²SCAN's. The spectrum is of independent electrons on a finer mesh, with the empty bands raised by HSE06's shift. Tauc's line is fitted where α is 100,000 to 400,000 per cm. The index is at 1550 nm, from that spectrum alone. The index leaves out the defects' absorption, below the Tauc gap or under 0.25 eV in r²SCAN. A nearly gapless cell's index can be a fifth from the others'.", "check_against_measurements": {"summary": "Against measurements on chalcogenide films and glasses, this method's mean error, and its root-mean-square error in a change, were: density 3% low and 4% (32 cases, and 1 with no value); Young's modulus 14% low and 20% (32 cases); index 7% high and 11% (18 cases); dielectric constant κ 4% high and 24% (8 cases, and 2 with no value); Tauc gap 22% low and 29% (27 cases). Over amorphous materials of all sorts, they were 1% high and 2% for 50 bond lengths, and 1% high and 13% for 53 coordination numbers. Between like materials the Tauc gap did no better than predicting no change. There were too few cases to judge dielectric constant κ. No formation energy or thermal conductivity was compared.", "properties": {"density": {"bar": "met", "least_change_taken_as_resolved": "10%"}, "Young's modulus": {"bar": "missed, with an error in a change of 20%, against a bar of 13% and 44% for predicting no change", "least_change_taken_as_resolved": "22%"}, "refractive index": {"bar": "missed, with an error in a change of 11%, against a bar of 3.5% and 22% for predicting no change", "least_change_taken_as_resolved": "13%"}, "mean bond length": {"bar": "missed, with an error in a change of 2.7% among films, against a bar of 2% and 22% for predicting no change", "least_change_taken_as_resolved": "4%"}, "mean coordination number": {"bar": "missed, with an error in a change of 13% (15% among films), against a bar of 10% and 69% for predicting no change", "least_change_taken_as_resolved": "17%"}}, "failed": {"Tauc gap, between like materials": "an error in a change of 29%, against a bar of 9% and 24% for predicting no change"}}, "atoms_in_the_cell": {"In": 12, "Sb": 40, "Se": 21, "Te": 27}, "density_g_per_cm3": 5.831, "youngs_modulus_gpa": 27.182, "mean_coordination": 2.94, "mean_bond_length_angstrom": 2.826, "formation_energy_ev_per_atom": -0.114, "bulk_modulus_gpa": 22.153, "shear_modulus_gpa": 10.491, "failures": [], "structure_from_the_learned_potential": {"cubic_cell_side_angstrom": 14.595, "positions_angstrom": {"In": [[6.634, 0.59, 12.724], [7.347, 11.851, 10.882], [5.51, 8.047, 0.02], [5.571, 9.824, 3.683], [11.234, 7.656, 12.39], [4.017, 13.925, 10.742], [1.444, 9.101, 1.384], [3.222, 10.846, 13.214], [0.219, 11.885, 7.95], [9.556, 4.415, 10.034], [12.087, 1.944, 14.382], [0.413, 5.393, 8.529]], "Sb": [[6.8, 12.3, 6.746], [0.187, 11.73, 1.859], [11.368, 0.474, 3.525], [2.161, 7.282, 12.197], [6.92, 4.139, 7.133], [2.712, 14.115, 6.87], [2.987, 3.38, 2.205], [0.425, 2.678, 6.042], [13.384, 9.364, 8.24], [14.293, 14.347, 10.993], [12.695, 13.844, 1.203], [10.112, 2.633, 5.519], [8.952, 0.625, 1.509], [8.149, 14.439, 10.213], [3.871, 8.031, 5.098], [13.151, 2.366, 11.428], [5.997, 4.352, 11.72], [12.648, 5.833, 5.003], [9.263, 8.575, 8.72], [2.387, 10.111, 6.417], [0.313, 0.925, 2.389], [12.863, 7.973, 1.533], [14.403, 4.986, 0.406], [9.334, 13.64, 7.463], [5.936, 2.485, 4.193], [3.823, 9.601, 8.902], [10.21, 0.359, 12.18], [11.895, 9.551, 3.733], [14.516, 4.137, 3.539], [3.706, 3.342, 7.963], [7.377, 13.675, 3.531], [1.746, 7.069, 3.376], [0.953, 3.802, 10.809], [10.806, 11.375, 1.717], [2.397, 13.501, 1.999], [8.506, 7.583, 6.067], [8.926, 6.52, 13.689], [7.478, 2.649, 0.042], [8.564, 9.222, 1.955], [11.256, 12.003, 9.972]], "Se": [[5.442, 12.503, 12.559], [8.173, 1.135, 6.373], [4.483, 8.72, 12.087], [4.67, 4.705, 3.706], [6.592, 7.545, 2.572], [3.936, 9.954, 1.075], [7.796, 9.276, 14.063], [5.602, 5.467, 14.24], [7.747, 10.06, 5.324], [1.803, 1.913, 9.027], [12.258, 13.231, 12.305], [7.192, 3.023, 9.451], [6.463, 10.591, 8.722], [2.908, 1.561, 5.289], [0.935, 9.288, 13.335], [9.444, 4.812, 7.112], [13.452, 14.061, 8.563], [12.893, 4.421, 7.197], [2.275, 5.086, 6.678], [6.557, 11.757, 2.048], [13.213, 10.428, 10.613]], "Te": [[8.972, 13.172, 14.14], [6.177, 6.85, 7.517], [10.289, 6.814, 1.948], [2.658, 5.603, 0.288], [13.839, 0.162, 5.18], [3.981, 5.396, 10.019], [9.916, 12.64, 4.398], [8.472, 3.562, 3.376], [1.216, 8.047, 9.473], [12.004, 3.31, 2.501], [10.838, 10.521, 7.327], [3.65, 12.188, 5.01], [11.205, 2.118, 9.422], [2.293, 11.695, 10.181], [0.61, 2.319, 14.265], [5.072, 1.438, 1.625], [9.843, 3.791, 13.132], [7.725, 6.582, 11.002], [12.181, 9.861, 14.15], [5.239, 14.559, 8.244], [4.034, 1.654, 12.262], [1.659, 13.201, 13.855], [13.83, 11.421, 4.521], [14.594, 7.775, 5.521], [9.597, 10.404, 11.617], [13.781, 5.979, 12.391], [11.435, 6.878, 9.583]]}}, "structure_relaxed_by_dft": {"cubic_cell_side_angstrom": 14.786, "positions_angstrom": {"In": [[6.674, 0.885, 13.256], [7.54, 12.163, 11.216], [5.658, 7.936, 14.778], [5.699, 9.895, 3.69], [11.472, 7.777, 12.531], [4.136, 13.925, 11.267], [1.573, 9.012, 1.291], [3.419, 10.797, 13.273], [0.18, 12.98, 7.466], [9.82, 4.878, 9.604], [12.091, 1.775, 0.118], [0.515, 5.492, 8.625]], "Sb": [[6.885, 12.754, 7.234], [0.218, 11.6, 1.538], [11.022, 0.39, 3.427], [2.281, 7.277, 12.126], [7.049, 4.52, 6.97], [2.797, 14.246, 7.113], [2.855, 3.336, 2.075], [0.175, 2.422, 6.357], [13.887, 10.319, 8.036], [14.506, 0.07, 11.216], [12.81, 13.854, 1.414], [10.17, 2.455, 5.46], [8.767, 0.626, 1.549], [8.115, 0.098, 10.582], [3.923, 8.137, 5.132], [13.203, 2.667, 11.585], [6.165, 4.279, 11.449], [12.936, 5.813, 5.055], [9.573, 8.966, 8.726], [2.456, 10.167, 6.524], [0.254, 0.465, 2.82], [12.955, 8.031, 1.674], [14.541, 5.026, 0.308], [9.391, 14.199, 7.991], [5.841, 2.405, 4.147], [3.913, 9.784, 9.076], [10.692, 0.365, 12.665], [12.004, 9.626, 3.897], [14.594, 3.772, 3.764], [3.729, 3.219, 7.939], [7.339, 13.751, 3.521], [1.909, 7.022, 3.344], [1.005, 3.787, 10.875], [10.896, 11.605, 2.004], [2.396, 13.326, 2.095], [8.745, 7.994, 6.037], [9.159, 6.518, 13.742], [7.379, 3.271, 0.188], [8.741, 9.123, 1.881], [11.535, 12.39, 10.285]], "Se": [[5.601, 12.485, 12.988], [8.16, 1.149, 6.47], [4.643, 8.529, 12.156], [4.551, 4.605, 3.588], [6.769, 7.593, 2.617], [4.092, 9.86, 1.008], [7.909, 9.25, 14.21], [5.755, 5.317, 14.193], [7.735, 10.35, 5.473], [1.957, 1.835, 9.26], [12.738, 13.456, 12.674], [7.416, 3.269, 9.237], [6.557, 10.901, 9.03], [2.447, 1.336, 5.322], [1.126, 9.249, 13.393], [9.591, 5.055, 6.865], [13.365, 14.531, 8.942], [13.036, 4.755, 7.416], [2.156, 4.845, 6.649], [6.605, 11.833, 2.013], [13.536, 10.755, 10.58]], "Te": [[9.302, 13.358, 14.416], [6.44, 7.198, 7.551], [10.411, 6.747, 1.782], [2.603, 5.374, 0.056], [13.711, 14.735, 5.328], [4.139, 5.392, 9.78], [9.866, 12.731, 4.504], [8.384, 3.537, 3.448], [1.223, 8.206, 9.533], [12.018, 3.335, 2.64], [11.154, 11.056, 7.524], [3.687, 12.332, 5.2], [11.265, 2.465, 9.514], [2.363, 11.874, 10.336], [0.156, 2.271, 14.469], [4.958, 1.342, 1.62], [9.927, 3.702, 13.592], [7.958, 6.563, 11.035], [12.293, 9.873, 14.444], [5.66, 0.021, 8.993], [3.967, 1.65, 12.478], [1.802, 13.189, 14.059], [14.193, 11.262, 4.306], [0.145, 7.749, 5.382], [9.835, 10.633, 11.782], [13.911, 6.073, 12.51], [11.678, 7.282, 9.626]]}}, "run_times": ["melt and quench on a learned NEP in LAMMPS, and an anneal on PET-MAD-S 1.6, 6 runs (100 atoms): 1,339 to 1,765 s each on 4 vCPUs (AMD EPYC).", "r²SCAN+rVV10 relaxation in VASP, 6 runs (100 atoms): 1,028 to 2,265 s each on 16 vCPUs (AMD EPYC, Intel Xeon).", "r²SCAN response to a field in VASP, 3 runs (100 atoms): 2,423 to 5,053 s each on 16 vCPUs (AMD EPYC).", "r²SCAN+rVV10 force constants in VASP, 3 runs (100 atoms): 601 to 838 s each on 16 vCPUs (AMD EPYC, Intel Xeon).", "r²SCAN+rVV10 elastic constants in VASP, 6 runs (100 atoms): 1,201 to 2,270 s each on 16 vCPUs (AMD EPYC, Intel Xeon).", "HSE06 levels in VASP, 4 runs (100 atoms): 162 to 211 s each on 16 vCPUs (AMD EPYC, Intel Xeon).", "r²SCAN optical spectrum in VASP, 4 runs (100 atoms): 545 to 964 s each on 16 vCPUs (AMD EPYC, Intel Xeon).", "r²SCAN response to a field in VASP, with no result: 89 s on 16 vCPUs (AMD EPYC)."]}